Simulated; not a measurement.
{"formula": "NiAu4Zn3", "space_group": "P4/mmm", "property": "optical response and colour of a metal", "method": {"name": "r²SCAN", "program": "dft", "known_error": "In our tests on 21 metals, its reflectance near 633 nm missed the measured one by 4 percentage points in the median, but by 19 to 28 in copper, TiN and AuAl₂, and in an earlier test by 38 in VN."}, "notes": ["The spectrum is that of independent particles, without local fields or spin–orbit coupling. The free electrons' damping isn't calculated, but taken as 0.1 eV. The transitions between bands are smeared by 0.1 eV, and their lifetimes, which would smooth peaks and dips, are left out.", "A reflectance is a flat surface's at normal incidence, and the colour is that of its mirror reflection in daylight. They and ε are means over polarisations. The film is free-standing and has that mean ε, and the sunlight is AM1.5G. The sphere is far smaller than the wavelength, and a value for a range is a mean over photon energy. The dip is the lowest clear local minimum from 390 to 750 nm, and its place is only rough.", "r²SCAN puts the filled d bands of Au too high, so any transitions from them begin too low, in a true metal by some tenths of an eV.", "The lowest plasmon is taken as the first energy at which ε₁ rises through zero with an ε₂ under 2, or under 5 if that zero is sharp."], "structure": {"cell": {"a": 3.103, "c": 12.588}, "sites": [["Ni", "1a", 0, 0, 0], ["Au", "2h", 0.5, 0.5, 0.1182], ["Au", "2h", 0.5, 0.5, 0.3716], ["Zn", "1b", 0, 0, 0.5], ["Zn", "2g", 0, 0, 0.2401]], "relaxed_in": "r²SCAN", "starting_structure": "a calculated one from the Alexandria database"}, "values": {"unscreened_plasma_energy_of_free_electrons_eV": 7.35, "least_unscreened_plasma_energy_over_polarisations_eV": 7.07, "polarisation_of_plasmon_and_onset": "none, as they are those of the mean ε", "lowest_plasmon_eV": null, "interband_onset_eV": null, "reflectance_percent": {"450 nm": 64, "550 nm": 70, "633 nm": 74, "650 nm": 75}, "permittivity_at_633_nm": {"ε1": -16, "ε2": 14}, "dip_in_reflectance": {"wavelength_nm": 400, "reflectance_percent": 51}, "interband_ε2": {"0.5 eV": 99, "0.75 eV": 44, "1 eV": 28, "1.25 eV": 23, "1.5 eV": 20, "2 eV": 13, "3 eV": 8.4, "5 eV": 4.8}, "plasmonic_quality_−ε1/ε2_at_633_nm": 1.1, "colour_CIELAB": {"L*": 87, "a*": 0, "b*": 6, "C*": 6}, "sunlight_absorbed_by_an_opaque_piece_percent": 24, "daylight_through_a_10_nm_film_percent": 28, "width_of_hyperbolic_range_eV": 0.0, "absorption_of_a_small_sphere_in_water_um2_per_um3": {"400 to 700 nm": 20, "700 to 1350 nm": 2.7}, "mean_interband_ε2_from_800_to_2500_nm": 37}, "ground_state": {"method": "r²SCAN", "program": "dft", "energy_above_hull_meV_per_atom": 53, "magnetic_order": "none"}, "notes_on_the_results": {"notes": ["The free electrons' plasma energy is 7.35 eV (7.5 across c and 7.1 along c). The mean ε₁ first rises through zero at 6.70 eV, but with an ε₂ of 3.8 that is too damped to count as a plasmon. With such a loss a zero counts only if its width is under a fifth of its energy, and this one's width is more than that energy. The mean ε has no plasmon up to 24 eV.", "Up to 8 eV, the mean ε₂ of the transitions between bands has a local peak of 10 at 3.2 eV. It is already over 1 at 0.3 eV, the lowest energy that is looked at, so no onset is given.", "The absorption of a small sphere of it in water has no strong, clear peak between 0.5 and 5 eV, but rises to 99 μm² per μm³ by 5 eV. The sphere's plasmon needs ε₁ near −3.5 and a small ε₂.", "From 6.64 eV to 7.06 eV, ε₁ is negative for one polarisation and positive for another, and that is the widest of several such stretches. But to count as hyperbolic it has to be larger in size than ε₂ in both, and no such range is 0.05 eV wide. Within that stretch it comes nearest at 6.85 eV, where ε is 0.07 + 3.8i across c and −0.07 + 3.8i along c."]}, "run_times": {"this_property": ["r²SCAN single point with independent-particle optics (8 atoms, 484 k-points, 242-point k-mesh for the optics, 111 bands, k·p interpolation between the k-points): 2.5 min on 4 vCPUs (Intel Xeon)."]}}